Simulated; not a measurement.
{"formula": "KCa2Fe4As4F2", "space_group": "I4/mmm", "property": "pair of antisites", "of": {"defect": "two of As, Ca, Fe and K on each other's sites", "charge": 0}, "method": {"name": "r²SCAN supercell, relaxed in a fixed cell", "program": "dft", "known_error": "It wasn't checked against measurement; in our tests larger cells changed it by up to 0.52 eV, and may change it by more where the two atoms aren't neighbours or leave their sites."}, "notes": ["The remaining notes are on the crystal's structure and ground state.", "In square sheets of Fe in tetrahedra, r²SCAN gives moments that are too large, and often a gap. Real crystals with such sheets are mostly metals, with smaller moments or, as in FeSe and LiFeAs, no magnetic order.", "r²SCAN can give a metal moments that are too large, or that the real one lacks, and can choose the wrong order."], "caution": "The crystal's structure or ground state is in some doubt; see the notes after the results.", "structure": {"cell": {"a": 3.905, "c": 31.34}, "sites": [["K", "2a", 0, 0, 0], ["Ca", "4e", 0, 0, 0.2912], ["Fe", "8g", 0, 0.5, 0.1119], ["As", "4e", 0, 0, 0.1591], ["As", "4e", 0, 0, 0.4336], ["F", "4d", 0, 0.5, 0.25]], "relaxed_in": "r²SCAN", "starting_structure": "a calculated one from the Open Quantum Materials Database"}, "values": {"energy_to_exchange_two_nearby_atoms_eV": null}, "ground_state": {"method": "r²SCAN", "program": "dft", "energy_above_hull_meV_per_atom": 18, "magnetic_order": "antiferromagnetic"}, "notes_on_the_results": {"notes": ["Its energy isn't settled. The crystal itself has a lower form, into which the defect lets it relax. With both atoms back on their own sites, the supercell of 104 atoms relaxes to 2 meV per atom under the crystal, or 0.24 eV in all. There Fe has moved furthest, by 0.11 Å, and to within 0.1 Å the space group is P1. In a metal, so small a gain may come from the sampling of k-points. In a supercell of 104 atoms that repeats every 11.2 Å, the calculation gave 1.27 eV for the exchange of Ca–K (7.12 Å). The swap is set against the supercell relaxed without it, which lies 0.24 eV under the undistorted crystal. A lone swap's energy in this crystal may be very different, so nothing here counts as a value. A learned potential (PET-OMat) gave DFT its first guess.", "The remaining notes are on the crystal's structure and ground state.", "In its magnetic order, a distortion strains the crystal by up to 1.5%, which is averaged out in the structure that is given."]}, "run_times": {"this_property": ["The learned potential PET-OMat, relaxations of a supercell with an antisite pair (104 atoms, 12 defect positions): 55 s on 16 vCPUs (Intel Xeon).", "r²SCAN relaxation in a fixed cell, 4 runs (104 atoms, 15 k-points, spin-polarised): from 20 min (13 steps) to 36 min (17 steps) on 16 vCPUs, summing to 1.8 h.", "r²SCAN single point, 2 runs (26 atoms, spin-polarised): 22 s (60 k-points) and 3.5 min (300 k-points) on 16 vCPUs (AMD EPYC).", "r²SCAN single point, 3 runs (104 atoms, 75 k-points, spin-polarised): 15 to 23 min each on 32 vCPUs (Intel Xeon), summing to 55 min.", "Together these used 59 vCPU-hours.", "Its runs, timed or not, include those on the perfect crystal."]}}